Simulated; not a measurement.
{"material": "Na(110) on HfO₂(001) (baddeleyite structure)", "family": "metal films on oxides and halides", "design": {"metal": "Na(110)", "substrate": "HfO2(001)"}, "interface": "Na(110) on HfO₂(001) (baddeleyite structure)", "metal_structure": "bcc", "model": "A clean film on a clean face, at 0 K. It is strained to a common cell with at least six of its atoms to a layer, and never to a smaller one or a multiple of that, even where the two lattices match, so it usually meets the face at many different sites. The work of adhesion is the work to part them, or twice the metal's surface energy if that is less. The contact angle follows from it by the Young–Dupré equation.", "method": "r²SCAN+rVV10 with PAW at 450 eV, in the DFT code. The learned potential PET-MAD searched for the face's reconstruction and the film's placing, and DFT relaxed the lowest that it found, with the ceramic's lower half held and the film's outer layers rigid. There is no dipole correction. Each material's crystal and surface energy, and an insulator's band edges, were calculated once beforehand, and aren't among this design's timed runs.", "check_against_measurements": {"summary": "The work of adhesion was compared with published wetting, mostly read at second hand (Harding 1970, Ogino 1973, Li 1992, Gladkikh 2015, and others). Nearly all is of liquid drops, whose works were divided by 0.78, the median ratio of the liquids' measured tensions to the calculated surface energies. On 46 pairs, changes were 0.73 J/m² off, against 0.84 for predicting none, but changes of substrate alone were no better than predicting none, and Fe, Co and Ni on silica came out about 1 J/m² too low. So the least change is supported only for a change of metal. A single contact angle, fitted to all pairs, does better, at 0.60. Pairs that reacted in the laboratory were left out, though some are allowed here, such as Ti on MgO. The angle was not scored, and the height and the barrier are unchecked. Three pairs that were found later, on Y₂O₃ and BaTiO₃, were missed by 0.4 to 0.6 J/m², and leave those figures nearly as they are. Only 16 of the listed crystals were compared, so the rest are unchecked, as are films of Sb, Bi and compounds.", "properties": {"work of adhesion": {"bar": "missed, with an error in a change of 0.73 J/m² where at most 0.45 was allowed, and 73% of signs right where 80% were needed", "least_change_taken_as_resolved": "0.8 J/m²"}}, "failed": {"a work of adhesion's change between two substrates": "an error in a change of 0.68 J/m², against a bar of 0.45 and 0.60 for predicting no change"}}, "known_limit": "The work to part is the strained film's, while the metal's surface energy is the unstrained one. The contact angle, the cap on the work of adhesion and any interface energy therefore mix the two, and may be biased where the strain changes the film's area by over 5%, as it does in this cell. The size of that bias wasn't calculated.", "warnings": ["A barrier below about 1 eV may be no barrier at all, since r²SCAN's Fermi level stops near its own conduction edge, which lies up to 0.8 eV below HSE06's."], "caution": "Some of these results are doubtful; see the notes after them.", "work_of_adhesion_J_per_m2": 0.53, "work_to_part_J_per_m2": 0.9, "work_to_part_before_sides_relax_J_per_m2": 1.1, "work_to_part_by_PET_MAD_J_per_m2": 0.91, "given_back_as_sides_relax_J_per_m2": {"film": 0.05, "ceramic": 0.15}, "contact_angle_degrees": 0, "metal_surface_energy_J_per_m2": 0.26, "ceramic_surface_energy_mean_of_both_faces_J_per_m2": 2.01, "first_layer_above_highest_ceramic_atom_angstrom": 1.41, "first_layer_to_nearest_ceramic_atom": {"Na–O": {"least_angstrom": 2.32, "mean_angstrom": 2.34, "film_atoms": 6, "film_atoms_near_the_least": 6, "near_means_within_angstrom": 0.35}, "Na–Hf": {"least_angstrom": 3.35, "mean_angstrom": 3.4, "film_atoms": 6, "film_atoms_near_the_least": 6, "near_means_within_angstrom": 0.35}}, "in_the_top_angstrom_of_a_cell_of_the_bare_face": "2 O and 1 Hf", "area_angstrom2": 79.2, "film_principal_strains": [0.0585, -0.0047], "angle_as_laid_between_film_shortest_in_plane_bond_and_face_shortest_repeat_degrees": 27.0, "k_mesh": [4, 3, 1], "electron_barrier_with_HSE06_edges_eV": 0.97, "ceramic_HSE06_gap_on_its_mesh_eV": 5.71, "barrier_range_over_the_middle_atoms_eV": 0.54, "barrier_definition": "The bulk's HSE06 conduction edge, lined up on the electrostatic potential at the slab's middle atoms, less the slab's r²SCAN+rVV10 Fermi level. The range is the span of those atoms' line-ups. That span is between single sites of a thin, relaxed slab, and isn't the mean's error. In 173 test designs the innermost atoms alone moved the mean by at most about 0.25 eV.", "bulk_HSE06_and_r2SCAN_edges_seconds_on_16_CPUs": 60, "crystals": ["HfO₂ is indexed in P21/c, with a = 5.092 Å, b = 5.184 Å, c = 5.259 Å, β = 99.3°, as DFT relaxed it."], "structure_relaxed_by_PET_MAD": {"cell_angstrom": [[5.092, 5.184, 0.0], [-10.185, 5.184, 0.0], [0.0, 0.0, 31.254]], "elements": ["O", "O", "O", "O", "O", "O", "Hf", "Hf", "Hf", "Hf", "Hf", "Hf", "O", "O", "O", "O", "O", "O", "O", "O", "O", "O", "O", "O", "Hf", "Hf", "Hf", "Hf", "Hf", "Hf", "O", "O", "O", "O", "O", "O", "O", "O", "O", "O", "O", "O", "Hf", "Hf", "Hf", "Hf", "Hf", "Hf", "O", "O", "O", "O", "O", "O", "O", "O", "O", "O", "O", "O", "Hf", "Hf", "Hf", "Hf", "Hf", "Hf", "O", "O", "O", "O", "O", "O", "Na", "Na", "Na", "Na", "Na", "Na", "Na", "Na", "Na", "Na", "Na", "Na", "Na", "Na", "Na", "Na", "Na", "Na", "Na", "Na", "Na", "Na", "Na", "Na"], "positions_angstrom": [[-3.605, 6.698, 5.5], [1.488, 1.514, 5.5], [1.488, 6.698, 5.5], [-6.39, 4.166, 5.854], [3.794, 4.166, 5.854], [-1.298, 4.166, 5.854], [-4.824, 5.422, 6.414], [-9.917, 5.422, 6.414], [0.268, 5.422, 6.414], [-2.47, 7.946, 6.657], [2.623, 2.762, 6.657], [-2.47, 2.762, 6.657], [-0.964, 6.73, 7.155], [-6.056, 6.73, 7.155], [-0.964, 1.546, 7.155], [-4.054, 9.055, 7.583], [1.038, 3.871, 7.583], [-4.054, 3.871, 7.583], [-3.684, 6.386, 8.057], [-8.776, 6.386, 8.057], [1.408, 6.386, 8.057], [-6.828, 3.508, 8.587], [3.356, 3.508, 8.587], [-1.736, 3.508, 8.587], [-0.063, 7.555, 8.974], [-5.155, 7.555, 8.974], [-0.063, 2.372, 8.974], [-8.012, 4.947, 9.362], [2.172, 4.947, 9.362], [-2.92, 4.947, 9.362], [-1.264, 6.111, 9.732], [-6.357, 6.111, 9.732], [-1.264, 0.927, 9.732], [-4.505, 9.028, 10.377], [0.587, 3.844, 10.377], [-4.505, 3.844, 10.377], [-4.027, 6.503, 10.701], [1.067, 1.319, 10.704], [1.067, 6.503, 10.705], [-7.24, 4.23, 11.252], [2.946, 4.226, 11.252], [-2.147, 4.227, 11.253], [-0.507, 5.398, 11.595], [-5.601, 5.401, 11.597], [4.583, 5.401, 11.597], [-3.366, 7.992, 11.993], [1.73, 2.806, 11.998], [-3.368, 2.811, 11.998], [-1.714, 6.815, 12.453], [-6.811, 6.805, 12.473], [-1.724, 1.624, 12.467], [-4.848, 9.133, 12.95], [0.248, 3.949, 12.95], [-4.849, 3.953, 12.952], [-4.448, 6.501, 13.383], [0.633, 1.317, 13.384], [0.639, 6.496, 13.392], [-2.452, 8.82, 13.906], [2.646, 3.634, 13.912], [-2.454, 3.637, 13.916], [-0.936, 7.576, 14.292], [-6.013, 7.577, 14.306], [-0.936, 2.4, 14.298], [-8.793, 5.0, 14.549], [1.396, 4.991, 14.554], [-3.713, 4.998, 14.564], [-2.16, 6.234, 15.241], [-7.279, 6.25, 15.253], [2.92, 6.245, 15.26], [-4.929, 3.656, 15.525], [-4.928, 8.888, 15.53], [0.168, 3.68, 15.525], [1.518, 7.527, 16.909], [4.093, 5.102, 16.978], [-1.007, 10.264, 16.948], [4.043, 10.215, 16.963], [6.666, 7.579, 16.902], [1.527, 12.716, 16.887], [1.064, 9.764, 19.862], [4.062, 7.634, 19.852], [7.059, 5.487, 19.855], [-1.498, 7.165, 19.887], [1.533, 5.045, 19.822], [4.531, 2.906, 19.879], [1.103, 7.215, 22.778], [4.498, 5.487, 22.778], [-2.292, 8.943, 22.778], [3.649, 9.807, 22.778], [7.044, 8.079, 22.778], [0.254, 11.535, 22.778], [0.678, 9.375, 25.754], [4.073, 7.647, 25.754], [7.468, 5.919, 25.754], [-1.868, 6.783, 25.754], [1.527, 5.055, 25.754], [4.922, 3.327, 25.754]]}, "structure_relaxed_by_DFT": {"cell_angstrom": [[5.092, 5.184, 0.0], [-10.185, 5.184, 0.0], [0.0, 0.0, 31.254]], "elements": ["O", "O", "O", "O", "O", "O", "Hf", "Hf", "Hf", "Hf", "Hf", "Hf", "O", "O", "O", "O", "O", "O", "O", "O", "O", "O", "O", "O", "Hf", "Hf", "Hf", "Hf", "Hf", "Hf", "O", "O", "O", "O", "O", "O", "O", "O", "O", "O", "O", "O", "Hf", "Hf", "Hf", "Hf", "Hf", "Hf", "O", "O", "O", "O", "O", "O", "O", "O", "O", "O", "O", "O", "Hf", "Hf", "Hf", "Hf", "Hf", "Hf", "O", "O", "O", "O", "O", "O", "Na", "Na", "Na", "Na", "Na", "Na", "Na", "Na", "Na", "Na", "Na", "Na", "Na", "Na", "Na", "Na", "Na", "Na", "Na", "Na", "Na", "Na", "Na", "Na"], "positions_angstrom": [[-3.605, 6.698, 5.5], [1.488, 1.514, 5.5], [1.488, 6.698, 5.5], [-6.39, 4.166, 5.854], [3.794, 4.166, 5.854], [-1.298, 4.166, 5.854], [-4.824, 5.422, 6.414], [-9.917, 5.422, 6.414], [0.268, 5.422, 6.414], [-2.47, 7.946, 6.657], [2.623, 2.762, 6.657], [-2.47, 2.762, 6.657], [-0.964, 6.73, 7.155], [-6.056, 6.73, 7.155], [-0.964, 1.546, 7.155], [-4.054, 9.055, 7.583], [1.038, 3.871, 7.583], [-4.054, 3.871, 7.583], [-3.684, 6.386, 8.057], [-8.776, 6.386, 8.057], [1.408, 6.386, 8.057], [-6.828, 3.508, 8.587], [3.356, 3.508, 8.587], [-1.736, 3.508, 8.587], [-0.063, 7.555, 8.974], [-5.155, 7.555, 8.974], [-0.063, 2.372, 8.974], [-8.012, 4.947, 9.362], [2.172, 4.947, 9.362], [-2.92, 4.947, 9.362], [-1.264, 6.111, 9.732], [-6.357, 6.111, 9.732], [-1.264, 0.927, 9.732], [-4.505, 9.028, 10.377], [0.587, 3.844, 10.377], [-4.505, 3.844, 10.377], [-4.029, 6.515, 10.662], [1.063, 1.33, 10.662], [1.062, 6.514, 10.664], [-7.248, 4.239, 11.234], [2.937, 4.239, 11.232], [-2.157, 4.239, 11.234], [-0.501, 5.406, 11.61], [-5.593, 5.406, 11.608], [4.592, 5.406, 11.609], [-3.362, 7.997, 12.026], [1.733, 2.812, 12.026], [-3.36, 2.812, 12.027], [-1.723, 6.813, 12.416], [-6.811, 6.813, 12.412], [-1.722, 1.626, 12.416], [-4.874, 9.135, 12.926], [0.216, 3.949, 12.923], [-4.877, 3.949, 12.926], [-4.469, 6.476, 13.319], [0.623, 1.294, 13.315], [0.618, 6.476, 13.32], [-2.503, 8.778, 13.915], [2.59, 3.591, 13.904], [-2.5, 3.59, 13.905], [-0.956, 7.534, 14.31], [-6.038, 7.535, 14.309], [-0.95, 2.349, 14.311], [-8.865, 4.992, 14.562], [1.326, 4.986, 14.555], [-3.771, 4.984, 14.555], [-2.212, 6.202, 15.201], [-7.304, 6.211, 15.194], [2.874, 6.207, 15.197], [-4.978, 3.631, 15.505], [-4.984, 8.819, 15.504], [0.111, 3.644, 15.499], [1.452, 7.474, 16.907], [4.062, 5.089, 16.947], [-1.068, 10.234, 16.924], [4.012, 10.198, 16.949], [6.587, 7.527, 16.884], [1.479, 12.677, 16.88], [1.029, 9.74, 19.785], [4.03, 7.607, 19.848], [7.074, 5.528, 19.83], [-1.55, 7.136, 19.881], [1.487, 5.014, 19.763], [4.554, 2.934, 19.858], [1.103, 7.207, 22.789], [4.498, 5.479, 22.789], [-2.292, 8.935, 22.789], [3.65, 9.799, 22.789], [7.044, 8.071, 22.789], [0.255, 11.527, 22.789], [0.679, 9.367, 25.766], [4.074, 7.639, 25.766], [7.469, 5.911, 25.766], [-1.867, 6.775, 25.766], [1.528, 5.047, 25.766], [4.923, 3.319, 25.766]]}, "work_of_adhesion_is_capped": "The calculated work to part is larger than the metal's own work of cohesion, so the work of adhesion is the latter. The work to part is the interface's, and a margin of under about 0.1 J/m² doesn't settle which would break first.", "notes_on_the_results": {"warnings": ["The first layer's atoms have moved sideways against one another by 1.0 Å in rms, so that layer has turned or rearranged under the rest of the film, and the results are for that structure. In PET-MAD this placing takes 0.91 J/m² to part, against a median of 0.91 for all 16."]}, "run_times": ["search of a film's placings with PET-MAD (96 atoms): 111 s on 16 vCPUs (AMD EPYC).", "r²SCAN+rVV10 relaxation of a slab, 5 runs (24 to 96 atoms): 20 to 379 s each on 16 vCPUs (AMD EPYC, Intel Xeon).", "r²SCAN+rVV10 levels of a slab (96 atoms): 88 s on 16 vCPUs (AMD EPYC)."]}